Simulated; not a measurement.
{"formula": "RbKIn2Cl4", "space_group": "P2/m", "property": "effective masses", "method": {"name": "r²SCAN+rVV10 without spin–orbit coupling or phonons, as the bare bands' conductivity masses, averaged over each edge's carriers at 300 K", "program": "The DFT code and BoltzTraP2 26.3.1", "known_error": "We have no test on bands as narrow as its holes', whose masses depend strongly on the functional, and whose real carriers often hop as small polarons, while in our tests the electrons' masses of 12 semiconductors were 8% off HSE06's."}, "notes": ["A carrier's mass is the harmonic mean over directions.", "The distance to the next band is the least at one k-point, among the states within 0.1 eV of the edge.", "Spin–orbit coupling on its heavy atoms can change the masses markedly.", "Coordinates of k are in the reciprocal axes of the conventional cell.", "The remaining notes are on the crystal's structure and ground state.", "The gap of a halide in r²SCAN+rVV10 is typically 25 to 35% too narrow, by our tests."], "structure": {"cell": {"a": 7.833, "b": 4.492, "c": 7.789, "beta": 109.32}, "sites": [["Rb", "1a", 0, 0, 0], ["K", "1f", 0, 0.5, 0.5], ["In", "1e", 0.5, 0.5, 0], ["In", "1g", 0.5, 0, 0.5], ["Cl", "2m", 0.2455, 0, 0.7422], ["Cl", "2n", 0.2501, 0.5, 0.2567]], "relaxed_in": "r²SCAN+rVV10", "starting_structure": "a calculated one from the Alexandria database"}, "values": {"electron_mass_mₑ": 0.51, "electron_masses_by_direction_mₑ": {"along c": 0.46, "along b": 0.47, "normal to the bc plane": 0.64}, "electron_density_of_states_mass_mₑ": 0.5, "effective_density_of_conduction_states_at_300_K_per_cm3": 8.9e+18, "conduction_bottom_at": "zone-boundary point k = (0.5, 0, 0)", "distance_to_the_next_conduction_band_eV": 0.46, "hole_mass_mₑ": 4.7, "hole_masses_by_direction_mₑ": {"along a": 4.0, "along b": 4.2, "normal to the ab plane": 6.5}, "hole_density_of_states_mass_mₑ": 4.7, "effective_density_of_valence_states_at_300_K_per_cm3": 2.6e+20, "valence_top_at": "zone-boundary point k = (0, 0.5, 0.5)", "distance_to_the_next_valence_band_eV": 0.31}, "ground_state": {"method": "r²SCAN+rVV10", "program": "dft", "energy_above_hull_meV_per_atom": 100, "magnetic_order": "none"}, "run_times": {"this_property": ["r²SCAN+rVV10 single point with band energies, 5 runs (8 atoms, 32 k-points): from 4 s (bands at 194 k-points) to 6 s (bands at 320 k-points) on 16 vCPUs, summing to 27 s.", "BoltzTraP2, band interpolation and Boltzmann transport (8 atoms, 4 bands, 520 irreducible k-points): 5 s on 4 vCPUs (Intel Xeon).", "Together these used 7.5 vCPU-minutes."]}}